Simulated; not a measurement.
{"step": "Mo(NH3)(PF3)5* → Mo(NH3)(PF3)4* + PF3*", "face": "β-Mo₂N(001)", "about": "Part of a network of reactions for the thermal atomic layer deposition of Mo2N on itself. The slab was cut from the crystal at rev-vdW-DF2's lattice (a = 4.244, c = 7.987 Å), and is 10.3 Å thick, with its lowest 67% of atoms held and Mo and N outermost. In rev-vdW-DF2 it had the lowest surface energy of 12 endings with the film's own formula, of 8 low-index faces that aren't polar, each in its smallest cell. In rev-vdW-DF2's tests of this slab with Cl, CO and an adatom, a finer k-mesh than the energies' moved an energy of adsorption by up to 0.03 eV (1.3%), a wider cell (where the site was the same) by 0.01 eV (0.4%), and more held layers by 0.01 eV (0.6%), where the percentages are of those energies' mean size. In rev-vdW-DF2 3.5% of the bulk crystal's phonon modes are imaginary, down to 125i cm⁻¹, so it may distort, though this slab didn't. By that functional's static energies this ending would take up more N wherever the film is stable, so a lone fragment here binds to a face that would probably be partly covered. Vibrations are taken on a rigid slab, so by the reduced mass the stretch of a bond to one of its N, other than H's, can be a quarter or more too low. The film is taken to be this form of the crystal, though it may grow in another, or be amorphous.", "method": "Plane-wave PAW DFT in our DFT code. rev-vdW-DF2 made the structures and vibrations, from starts that learned potentials proposed, and r²SCAN+rVV10, optB88-vdW and RPBE are single points on those structures. optB88-vdW is close kin to rev-vdW-DF2, so their agreement shows little, and RPBE has no dispersion, so it binds large fragments too weakly. A star marks what is adsorbed. Each fragment is alone in its cell on a clean face, where a film that grows is crowded and rough. Energies are electronic, with no zero-point energy unless they say so. The slab is Mo108N54, with its lowest 108 atoms held, in a cell of 1.62 nm² by 32.5 Å, with a dipole correction. Its k-mesh is 2×2 shifted for structures and 2×2 shifted for energies, which are extrapolated from a Gaussian smearing of 0.2 eV. Each energy had a search for lower electronic states. rev-vdW-DF2's also tested for a magnet, and the other methods have spin only where it found one. Wavenumbers are with the slab held still, so by the reduced mass the stretch of a bond to one of its atoms is too low, by up to about half where that atom is much the lighter. Reactants and products are each at their lowest found, and apart, from runs that aren't among those timed here. Atoms count as bonded within 1.22 times the sum of their covalent radii plus 0.1 Å, and hollows of different stacking aren't told apart.", "search": "The learned potential PET-MAD began 36 scans and 80 guesses with the bonds half made, and refined the lowest, which it also tried at 24 other places. Another learned potential climbed from 32 copies of the lowest tops. DFT tried 2 of the lowest paths, and a lower one may exist. Moves between sites and conformers are taken to be faster than the step. One calculator jumped between all these structures, which is the likely cause of any warning on its trajectory's energy.", "known_errors": ["Against 15 barriers of small molecules on Ru, Rh, Ir and NiAl, derived from measurements (three are those of functionals that match molecular beams, one of them RPBE), the mean absolute error was 0.41 eV (46% of the mean size) in rev-vdW-DF2, 0.50 (55%) in r²SCAN+rVV10, 0.35 (39%) in optB88-vdW and 0.16 (18%) in RPBE. On average rev-vdW-DF2 put the 7 from the gas 0.56 eV (77%) too low, the 5 splittings on the surface 0.29 eV (31%) too low and the 3 recombinations 0.28 eV (22%) too high. In rev-vdW-DF2, 29 differences between them of over 0.2 eV (0.87 on average) were 58% off, and 86% had the right sign. So rev-vdW-DF2 missed our pass mark (0.2 eV and 25%, with differences under 50% off and 85% right in sign). RPBE met it. Trends between faces are barely tested. No measured case had a halogen, a precursor or a large ligand, or was on Mo or a silicide.", "In all 26 whole reactions that were checked against tabulated enthalpies (of metal halides, carbonyls and RuO₄), all four methods put the way from the gaseous precursor to the film too far uphill, by a mean 1.6 to 1.9 eV a molecule (47% to 57% of the mean size). Their spread doesn't show this error, and how it's shared among the steps is unknown.", "A random 162 steps were searched again on PET-MAD alone, about three times as hard and from another seed. In rev-vdW-DF2 its top was over 0.1 eV lower (about 14% of a typical barrier) in 24, and that much higher in 11. Only 10 of the lower ones were converged saddles that lead to the products, and those were at most 0.5 eV lower.", "As a test of the program alone, VASP made r²SCAN+rVV10 single points on the same structures for 1099 steps of smaller fragments without spin. Its barriers differed from our DFT code's by a mean 0.004 eV (0.6% of their mean size), and by at most 0.03."], "outcome": "On the lowest proposed path DFT couldn't converge this step's saddle, so the barrier is only an estimate, which may be too high or too low. The top is no stationary point: DFT relaxed it with its reacting coordinates held where PET-MAD's path was highest, and with springs on any other bond within the adsorbate that was about to part. ", "reaction_energy_eV": {"rev-vdW-DF2": -1.77, "r²SCAN+rVV10": -2.08, "optB88-vdW": -1.74, "RPBE": -0.52, "range": "1.56 eV, 102% of their mean size (0.34 eV without RPBE)", "signs": "agree"}, "in_rev-vdW-DF2": {"apart": {"Mo(NH3)(PF3)5*": "F to 1 Mo (×2)", "Mo(NH3)(PF3)4*": "Mo to 2 Mo; F to 1 Mo (×3)", "PF3*": "F to 1 Mo; P to 2 Mo"}, "at_the_top": {"bonds_to_the_slab_Å": {"F9–Mo(s)": [2.3], "F10–Mo(s)": [2.31]}, "own_bonds_Å": {"F2–P3": 1.62, "P3–F4": 1.59, "P3–F5": 1.59, "Mo1–P7": 2.22, "F6–P7": 1.6, "P7–F8": 1.63, "P7–F9": 1.68, "Mo1–P11": 2.29, "F10–P11": 1.68, "P11–F12": 1.62, "P11–F13": 1.6, "Mo1–P15": 2.24, "F14–P15": 1.61, "P15–F16": 1.59, "P15–F17": 1.6, "Mo1–P19": 2.34, "F18–P19": 1.58, "P19–F20": 1.61, "P19–F21": 1.6, "Mo1–N22": 2.32}, "bader_charge_e": -0.87, "bader_charges_e": {"Mo1": 0.63, "F2": -0.82, "P3": 2.34, "F4": -0.8, "F5": -0.8, "F6": -0.8, "P7": 1.92, "F8": -0.82, "F9": -0.82, "F10": -0.81, "P11": 1.95, "F12": -0.82, "F13": -0.8, "F14": -0.8, "P15": 2.12, "F16": -0.8, "F17": -0.81, "F18": -0.79, "P19": 2.13, "F20": -0.8, "F21": -0.8, "N22": -1.04}, "work_function_eV": {"clean": 4.16, "with_it": 3.9}, "d_band_centre_of_the_bonded_atoms_when_clean_eV": -0.31, "moment_of_the_cell_μB": 0.82, "largest_move_of_a_slab_atom_Å": 0.06}}, "notes": ["Whatever has over nine atoms other than H is in a wider cell than the rest. Each energy is taken against its own cell's clean slab."], "doubts": ["Some of these results are doubtful; see the notes after them."], "notes_on_the_results": {"doubts": ["The top has a moment in r²SCAN+rVV10 that differs from rev-vdW-DF2's by over 2 μB, so that energy may include the slab's own magnetism."]}, "run_times": ["a search for a fragment's poses with the learned potential PET-MAD (187 atoms): 3,030 s on 16 vCPUs (Intel Xeon).", "a search for a step's saddles with the learned potential PET-MAD (187 atoms): 12,450 s on 16 vCPUs (Intel Xeon).", "a run of our DFT code that needed more memory, 2 runs (187 atoms): 792 to 2,706 s each on 16 vCPUs (AMD EPYC, Intel Xeon).", "rev-vdW-DF2 search for a saddle and its ends in our DFT code, with the learned potential PET-MAD choosing the steps (187 atoms): 39,124 s on 32 vCPUs (Intel Xeon).", "rev-vdW-DF2 relaxation of a slab in our DFT code (162 atoms): 446 s on 16 vCPUs (Intel Xeon).", "rev-vdW-DF2 single point on a slab in our DFT code, with a search for lower electronic states, 2 runs (162 atoms): 309 to 2,499 s each on 16 vCPUs (Intel Xeon).", "r²SCAN+rVV10 single point on a slab in our DFT code, with a search for lower electronic states, 2 runs (162 to 187 atoms): 1,123 to 3,413 s each on 16 vCPUs (AMD EPYC, Intel Xeon).", "optB88-vdW single point on a slab in our DFT code, with a search for lower electronic states, 2 runs (162 to 187 atoms): 107 to 2,644 s each on 16 vCPUs (AMD EPYC, Intel Xeon).", "RPBE single point on a slab in our DFT code, with a search for lower electronic states, 2 runs (162 to 187 atoms): 103 to 1,503 s each on 16 vCPUs (Intel Xeon).", "searches for saddles and their ends with a learned potential, and not DFT (187 atoms): 40 s on one shared H100.", "rev-vdW-DF2 search for a saddle and its ends in our DFT code, with the learned potential PET-MAD choosing the steps (187 atoms): 822 s on 16 vCPUs (AMD EPYC).", "rev-vdW-DF2 single point on a slab in our DFT code, with a search for lower electronic states (187 atoms): 731 s on 32 vCPUs (AMD EPYC).", "rev-vdW-DF2 force constants of an adsorbate by finite differences in our DFT code, 5 runs (187 atoms): 4,078 to 11,011 s each on 16 vCPUs (AMD EPYC, Intel Xeon)."]}